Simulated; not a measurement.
{"formula": "MnCO3", "space_group": "R-3c", "property": "the elastic constants, and the bulk, shear and Young's moduli", "method": {"name": "small strains, starting from the crystal as relaxed in rVV10", "program": "VASP 6.6.1", "run_in": "rVV10", "as_run": ["VASP strained the relaxed crystal, in rVV10."], "by_quantity": ["bulk modulus: rVV10, Hill's mean"], "in_general": "The cell is strained slightly along each independent direction, its atoms are relaxed, and the elastic constants are read from the stresses, in the ground state's own method and magnetic order. The moduli are Hill's means for a dense polycrystal at 0 K. They say how a perfect crystal gives at first, and nothing of when it yields or breaks. Our DFT code, VASP or ABINIT gives the forces and stresses, and our own scripts fit the constants to them. Outside our DFT code they also relax the atoms, and they correct VASP's stress for its cutoff."}, "notes": ["VASP strained the relaxed crystal, in rVV10."], "values": {"bulk_modulus_in_GPa": 106, "shear_modulus_in_GPa": 44, "Young's_modulus_in_GPa": 116}, "structure": {"cell": {"a": 4.803, "c": 15.565}, "sites": [["Mn", "6b", 0, 0, 0], ["C", "6a", 0, 0, 0.25], ["O", "18e", 0.2707, 0, 0.25]], "relaxed_in": "rVV10", "starting_structure": "a measured one from the Crystallography Open Database"}, "notes_on_the_results": {"notes": ["Elastic constants in GPa (atoms relaxed under strains of about 1%, x along a and y in the plane of a and b): C₁₁ = 205, C₁₂ = 89.5, C₁₃ = 72.5, C₃₃ = 121, C₄₄ = 39.7, C₁₄ = 16.4.", "A polycrystal, by Hill's mean: bulk modulus 106 GPa, shear modulus 44.0 GPa, Young's modulus 116 GPa, Poisson's ratio 0.32."]}, "run_times": {"this_calculation": ["The learned potential PET-OMat, finite-difference Hessian to precondition DFT's relaxation, 5 runs (10 atoms): 11 to 12 s each on 4 vCPUs (AMD EPYC), summing to 59 s.", "VASP, rVV10 relaxation in a fixed cell for the elastic constants, 5 runs (10 atoms, 196 k-points, spin-polarised): from 2.0 min (2 steps) to 7.2 min (3 steps) on 16 vCPUs (Intel Xeon), summing to 27 min.", "Together these used 7.4 vCPU-hours."]}}